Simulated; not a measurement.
{"formula": "UOs2", "space_group": "P6_3/mmc", "property": "optical response and colour of a metal", "method": {"name": "r²SCAN", "program": "dft", "known_error": "In our tests on 21 metals, its reflectance near 633 nm missed the measured one by 4 percentage points in the median, but by 19 to 28 in copper, TiN and AuAl₂, and in an earlier test by 38 in VN."}, "notes": ["The spectrum is that of independent particles, without local fields or spin–orbit coupling. The free electrons' damping isn't calculated, but taken as 0.1 eV. The transitions between bands are smeared by 0.1 eV, and their lifetimes, which would smooth peaks and dips, are left out.", "A reflectance is a flat surface's at normal incidence, and the colour is that of its mirror reflection in daylight. They and ε are means over polarisations. The film is free-standing and has that mean ε, and the sunlight is AM1.5G. The sphere is far smaller than the wavelength, and a value for a range is a mean over photon energy.", "These are the figures of the magnetic order that is given, and can change much with that order. The plasma energy and colour can be far off if the moments are false. Correlation, which makes the electrons of a narrow f band heavier, is left out, so the real plasma energies are probably lower. r²SCAN misplaces the f levels of uranium, so the transitions from or to them are unreliable.", "The lowest plasmon is taken as the first energy at which ε₁ rises through zero with an ε₂ under 2, or under 5 if that zero is sharp. The strongest peak of energy loss can lie far higher. Over 8 eV ε₁ often grazes zero, so the plasmon can be many eV wide, and another zero could have counted. Its energy hasn't been tested against measurement.", "The remaining notes are on the crystal's structure and ground state.", "A partly filled 5f shell has several states in r²SCAN, and a calculation can end in one that is up to 0.1 eV per atom above the lowest, with another gap and another ranking of the magnetic orders. In our tests, r²SCAN's volumes for metals with moments on uranium ran from 4% too small to 7% too large.", "DFT can miss strong correlation in the 5f bands of uranium, so the real states at the Fermi level may be quite different.", "r²SCAN can give a metal moments that are too large, or that the real one lacks, and can choose the wrong order."], "caution": "The crystal's structure or ground state is in some doubt; see the notes after the results.", "structure": {"cell": {"a": 5.333, "c": 8.622}, "sites": [["U", "4f", "1/3", "2/3", 0.0694], ["Os", "2a", 0, 0, 0], ["Os", "6h", 0.83, 0.66, 0.25]], "relaxed_in": "r²SCAN", "starting_structure": "a calculated one from the Materials Project"}, "values": {"unscreened_plasma_energy_of_free_electrons_eV": 3.08, "least_unscreened_plasma_energy_over_polarisations_eV": 2.4, "polarisation_of_plasmon_and_onset": "along c", "lowest_plasmon_eV": 15.74, "interband_onset_eV": null, "reflectance_percent": {"450 nm": 62, "550 nm": 62, "633 nm": 63, "650 nm": 63}, "permittivity_at_633_nm": {"ε1": 0.56, "ε2": 37}, "interband_ε2": {"0.5 eV": 116, "0.75 eV": 89, "1 eV": 66, "1.25 eV": 49, "1.5 eV": 42, "2 eV": 37, "3 eV": 23, "5 eV": 13}, "colour_CIELAB": {"L*": 83, "a*": 1, "b*": 1, "C*": 1}, "sunlight_absorbed_by_an_opaque_piece_percent": 35, "daylight_through_a_10_nm_film_percent": 12, "width_of_hyperbolic_range_eV": 0.0, "absorption_of_a_small_sphere_in_water_um2_per_um3": {"400 to 700 nm": 9.0, "700 to 1350 nm": 3.0}, "mean_interband_ε2_from_800_to_2500_nm": 70}, "ground_state": {"method": "r²SCAN", "program": "dft", "energy_above_hull_meV_per_atom": 27, "magnetic_order": "ferromagnetic"}, "notes_on_the_results": {"notes": ["The free electrons' plasma energy is 3.08 eV (2.4 across c and 4.1 along c). The plasmon is given for light polarised along c, where the crystal conducts best. That polarisation's ε₁ first rises through zero at 0.53 eV, but with an ε₂ of 101 that is too damped to count as a plasmon. The lowest zero that is sharp, or has little loss, is the plasmon at 15.74 eV.", "For light polarised along c, the ε₂ of the transitions between bands is already over 1 at 0.3 eV, the lowest energy that is looked at, so no onset is given. A clear window, in which it stays under 1 just above the plasmon, is looked for only where the plasmon lies under 5 eV.", "At 633 nm, by axis, ε is 2.3 + 39i across c and −2.9 + 35i along c.", "The absorption of a small sphere of it in water has no strong, clear peak between 0.5 and 5 eV, but rises to 39 μm² per μm³ by 5 eV. The sphere's plasmon needs ε₁ near −3.5 and a small ε₂.", "From 1.13 eV to 2.06 eV, ε₁ is negative for one polarisation and positive for another, and that is the widest of several such stretches. But to count as hyperbolic it has to be larger in size than ε₂ in both, and no such range is 0.05 eV wide. Within that stretch it comes nearest at 1.48 eV, where ε is 5.5 + 43i across c and −5.6 + 41i along c.", "The remaining notes are on the crystal's structure and ground state.", "The ground state's moments on uranium are the spins alone, without the orbital moments that spin–orbit coupling brings. The real moments on uranium, and their order, may be quite different, and in many such metals they vanish."]}, "run_times": {"this_property": ["r²SCAN single point with independent-particle optics (12 atoms, 600 k-points, 151 empty bands, k·p interpolation between the k-points, spin-polarised): 61 min on 16 vCPUs (Intel Xeon)."]}}